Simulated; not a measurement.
{"material": "amorphous SiO₂/largely crystalline HfO₂ with an oxide layer of 75% Lu and 25% Sn", "family": "dipole layers between amorphous silica and largely crystalline hafnia", "design": {"dopant": "Sn", "codopant": "Lu", "share": 75}, "added_cations_1e14_per_cm2": {"Lu": 5.44, "Sn": 1.81}, "method": "Learned potentials made this structure. NEP89 quenched the two films, and PET-MAD relaxed them, and then, with every mass set to 25 u, melted the middle of the stack at 5000 K, held it at 3200 K for 4.5 ps, cooled it to 1400 K in 9 ps and then to 100 K, and relaxed it. r²SCAN at 500 eV (PAW, Γ point, dipole correction) then relaxed it for up to 12 steps, towards 0.12 eV/Å. Atoms tagged 0 stayed where the potentials put them, and those tagged 2 moved as one body. The undoped stacks' and crystalline oxides' values were calculated beforehand in the DFT code, with the same PAW files. A threshold shift is the vacuum step of a blank, which is the same stack with a layer of HfO₂, less this stack's.", "check_against_measurements": "This method missed its check: for six elements, differences between mean shifts were 0.32 V off, where 0.25 was allowed and predicting no change gives 0.44. That supports a large change's direction, and not its size. The other quantities are unchecked. No measured shift was compared for Lu. No measured shift was compared for Sn.", "limits": "There is no silicon channel, gate metal or fixed charge, and the layer was put at the interface by hand. The potentials have no explicit long-range electrostatics. PET-MAD's energies favour large dipoles more than r²SCAN's do, so it probably exaggerates differences between layers. The slab's free faces can set its gap. The melt's height is fixed by an assumed volume for each oxide, which the added thickness mostly repeats.", "note": "This is one small glass. Its step scatters from glass to glass by 0.6 to 1.2 V, depending on the layer, so only the mean of many is a prediction. A state's shares are as the DFT code divides it among the atoms, and another division would give other shares.", "zero_of_the_shifts": "The blank only adds HfO₂ to HfO₂, which should shift nothing, yet its vacuum step lies 0.26 ± 0.05 V from that of the stack with no layer, for an unknown cause. So the zero of these shifts is unsure by about that much, and those from the blank were mostly more negative than the measured ones.", "threshold_shift_of_all_cells_V": {"mean": -0.332, "standard_error": 0.072, "cells": 120, "mean_from_the_stack_with_no_layer": -0.061}, "r2SCAN": {"vacuum_step_hafnia_less_silica_eV": 0.014, "slab_gap_eV": 3.589, "highest_filled_state_shares": {"Si": 0.0, "O": 0.89, "Hf": 0.02, "Lu": 0.08, "Sn": 0.01}, "lowest_empty_state_shares": {"Si": 0.05, "O": 0.57, "Hf": 0.19, "Lu": 0.06, "Sn": 0.13}, "threshold_shift_V": -1.175, "largest_force_left_eV_per_angstrom": 0.156, "dopants": {"Lu": {"effective_coordination_number": 5.08, "oxygen_bond_angstrom": 2.173, "share_of_its_oxygens_on_Si": 0.46, "share_of_its_oxygens_on_Hf": 0.57}, "Sn": {"effective_coordination_number": 4.81, "oxygen_bond_angstrom": 2.0, "share_of_its_oxygens_on_Si": 0.4, "share_of_its_oxygens_on_Hf": 0.4}}, "Si_O_Si_bridges": 40, "oxygens_on_one_Si": 16, "O_O_bonds": 0}, "structure_from_the_learned_potentials": {"cell_angstrom": [10.5, 10.5, 30.0], "elements": "Si Si O O Si O Si O Si Si O O O O O O Si O O Si O O Si O O O O O Si O O O O Si O O Si Si O O Si O Si Si O O Si Si O O O O O O Si O O O O O O O Si O O Si O Si Si O O Si O O O O O O Hf O Hf O O O Hf O O O O O O O Hf O O Hf O O O Hf O Hf Hf Hf Hf O Hf O Hf Hf O Hf O O O O O Hf O O Hf Hf O O Hf Hf O O O O O O O O O Hf Hf O O O Hf O Hf Hf O Lu O O O O O O Lu O Lu Lu O Lu O O Sn Sn Lu O O", "tags": "010100001110000111011110010011111110011000011100010101100011100111101110222111122111211111221222111121221221211221212112212121111211122211211112111111111111111111111", "positions_angstrom": [[4.026, 0.804, 6.388], [8.885, 4.602, 10.771], [7.85, 9.579, 5.542], [6.358, 7.468, 10.264], [6.425, 9.243, 6.3], [7.815, 1.216, 8.756], [9.622, 6.257, 6.218], [5.628, 2.714, 9.036], [3.655, 8.721, 9.705], [2.82, 2.369, 11.131], [1.893, 5.45, 11.508], [0.784, 2.546, 5.697], [5.471, 4.987, 5.749], [0.204, 5.222, 5.517], [9.85, 6.064, 7.836], [7.753, 6.446, 20.345], [6.966, 2.159, 9.815], [0.69, 7.764, 11.871], [6.724, 6.075, 7.81], [5.723, 6.723, 8.975], [10.235, 4.394, 9.864], [4.449, 7.712, 8.616], [1.923, 4.572, 12.889], [9.876, 7.841, 5.87], [8.093, 5.905, 5.708], [2.28, 9.551, 9.385], [2.8, 4.302, 5.637], [1.184, 4.244, 7.71], [7.909, 7.724, 10.75], [6.413, 1.182, 11.019], [1.289, 6.536, 9.361], [2.025, 1.7, 9.862], [5.196, 7.557, 13.502], [4.665, 3.962, 9.302], [5.232, 5.396, 9.858], [3.598, 0.368, 7.922], [8.024, 10.09, 8.666], [1.629, 6.912, 10.906], [7.938, 8.097, 12.289], [4.524, 2.376, 6.232], [1.084, 0.961, 6.001], [5.212, 10.276, 5.916], [9.383, 9.387, 6.112], [6.39, 4.727, 14.327], [2.846, 8.896, 13.725], [3.297, 10.188, 17.515], [1.238, 4.073, 6.098], [2.177, 0.593, 8.71], [4.113, 4.438, 7.889], [4.657, 0.365, 15.008], [6.049, 7.687, 5.901], [3.163, 7.6, 10.836], [2.629, 0.649, 5.52], [8.304, 9.118, 9.963], [4.364, 9.375, 14.193], [6.734, 9.429, 7.902], [9.28, 9.691, 7.717], [1.032, 0.646, 7.588], [9.089, 4.23, 12.288], [1.96, 3.027, 12.314], [0.085, 10.328, 13.431], [10.432, 10.447, 5.419], [4.257, 4.004, 6.332], [9.2, 8.125, 14.709], [7.784, 3.501, 10.178], [5.112, 0.29, 11.514], [4.742, 9.732, 10.333], [0.467, 5.274, 8.73], [2.65, 2.784, 19.101], [8.546, 6.224, 10.508], [0.56, 5.025, 17.775], [6.55, 6.152, 6.215], [5.469, 9.785, 23.769], [7.934, 8.365, 22.426], [2.919, 9.908, 23.882], [1.939, 2.084, 17.802], [7.656, 5.81, 14.532], [10.441, 1.166, 21.735], [1.067, 6.815, 17.244], [10.442, 9.936, 23.925], [9.77, 1.362, 23.572], [8.283, 0.431, 15.677], [7.305, 8.742, 18.105], [7.116, 2.421, 19.967], [9.538, 4.699, 23.439], [9.81, 1.394, 18.298], [2.996, 5.871, 16.756], [9.636, 7.636, 17.862], [4.578, 2.724, 16.475], [0.205, 8.165, 21.875], [3.03, 6.566, 23.81], [7.959, 4.514, 22.255], [5.654, 1.027, 19.564], [0.534, 3.025, 23.719], [8.403, 6.391, 23.9], [6.69, 9.97, 22.199], [8.221, 4.354, 17.793], [4.581, 7.306, 18.686], [5.333, 5.144, 21.615], [0.66, 8.581, 13.728], [5.498, 1.309, 21.963], [3.158, 8.544, 19.791], [4.174, 8.248, 23.32], [1.864, 3.021, 22.193], [8.732, 9.113, 16.425], [2.686, 8.275, 21.906], [1.575, 9.971, 22.276], [5.28, 5.327, 15.384], [4.226, 1.062, 23.573], [9.024, 1.278, 20.105], [2.552, 6.606, 20.232], [9.596, 8.04, 23.477], [0.343, 6.451, 23.781], [4.84, 9.691, 19.503], [2.764, 4.813, 21.966], [7.37, 10.392, 20.324], [5.751, 1.752, 24.581], [4.251, 5.648, 19.921], [5.377, 8.212, 21.67], [8.621, 2.971, 24.281], [6.9, 6.34, 22.383], [9.968, 3.421, 17.784], [8.009, 0.881, 22.851], [0.282, 4.845, 21.908], [4.293, 4.949, 23.474], [5.281, 9.07, 17.477], [5.992, 0.567, 17.604], [4.349, 8.515, 15.695], [7.03, 3.313, 14.751], [3.45, 3.026, 23.644], [1.928, 10.055, 20.27], [1.788, 8.262, 18.355], [1.893, 1.557, 14.993], [5.522, 6.778, 23.757], [2.704, 1.157, 22.052], [1.657, 6.475, 22.212], [7.673, 4.397, 19.644], [5.735, 4.804, 18.706], [5.982, 4.304, 24.261], [3.219, 4.3, 18.783], [8.57, 8.208, 19.472], [4.014, 2.045, 19.508], [4.523, 4.59, 17.09], [6.811, 2.818, 23.341], [6.005, 4.825, 12.78], [3.359, 6.794, 14.926], [1.55, 2.865, 20.227], [0.798, 4.862, 13.945], [3.34, 5.191, 13.437], [6.793, 8.701, 15.706], [9.786, 3.009, 15.813], [9.389, 3.358, 19.87], [9.318, 4.409, 14.317], [0.138, 9.871, 16.407], [4.644, 6.093, 11.984], [6.468, 1.454, 15.678], [5.315, 9.971, 12.886], [0.999, 10.372, 18.327], [1.272, 7.352, 15.332], [3.856, 1.294, 11.71], [3.229, 1.222, 16.279], [7.227, 7.715, 14.056], [10.397, 1.052, 15.1], [9.746, 9.797, 19.658], [3.633, 3.623, 10.473]]}, "structure_after_r2SCAN": {"cell_angstrom": [10.5, 10.5, 30.0], "elements": "Si Si O O Si O Si O Si Si O O O O O O Si O O Si O O Si O O O O O Si O O O O Si O O Si Si O O Si O Si Si O O Si Si O O O O O O Si O O O O O O O Si O O Si O Si Si O O Si O O O O O O Hf O Hf O O O Hf O O O O O O O Hf O O Hf O O O Hf O Hf Hf Hf Hf O Hf O Hf Hf O Hf O O O O O Hf O O Hf Hf O O Hf Hf O O O O O O O O O Hf Hf O O O Hf O Hf Hf O Lu O O O O O O Lu O Lu Lu O Lu O O Sn Sn Lu O O", "tags": "010100001110000111011110010011111110011000011100010101100011100111101110222111122111211111221222111121221221211221212112212121111211122211211112111111111111111111111", "positions_angstrom": [[4.026, 0.804, 6.388], [8.941, 4.575, 10.816], [7.85, 9.579, 5.542], [6.434, 7.434, 10.287], [6.425, 9.243, 6.3], [7.815, 1.216, 8.756], [9.622, 6.257, 6.218], [5.628, 2.714, 9.036], [3.668, 8.684, 9.766], [2.863, 2.389, 11.143], [1.603, 5.425, 11.558], [0.784, 2.546, 5.697], [5.471, 4.987, 5.749], [0.204, 5.222, 5.517], [9.85, 6.064, 7.836], [8.163, 6.654, 20.386], [6.981, 2.169, 9.821], [0.811, 7.9, 11.872], [6.724, 6.075, 7.81], [5.765, 6.732, 8.988], [10.211, 4.355, 9.81], [4.492, 7.72, 8.652], [2.009, 4.638, 12.919], [9.876, 7.841, 5.87], [8.093, 5.905, 5.708], [2.32, 9.545, 9.405], [2.8, 4.302, 5.637], [1.184, 4.244, 7.71], [7.987, 7.735, 10.774], [6.454, 1.159, 11.002], [1.292, 6.524, 9.379], [2.054, 1.695, 9.88], [5.555, 7.373, 13.405], [4.675, 3.967, 9.296], [5.309, 5.373, 9.824], [3.598, 0.368, 7.922], [8.024, 10.09, 8.666], [1.63, 6.894, 10.94], [8.077, 8.23, 12.271], [4.524, 2.376, 6.232], [1.084, 0.961, 6.001], [5.212, 10.276, 5.916], [9.383, 9.387, 6.112], [6.605, 4.777, 14.238], [2.987, 9.252, 13.709], [3.657, 10.366, 17.531], [1.238, 4.073, 6.098], [2.177, 0.593, 8.71], [4.113, 4.438, 7.889], [4.857, 0.801, 14.97], [6.049, 7.687, 5.901], [3.202, 7.498, 10.845], [2.629, 0.649, 5.52], [8.333, 9.107, 9.932], [4.391, 9.864, 14.267], [6.734, 9.429, 7.902], [9.28, 9.691, 7.717], [1.032, 0.646, 7.588], [9.248, 4.198, 12.315], [2.101, 3.07, 12.377], [0.266, 10.499, 13.461], [10.432, 10.447, 5.419], [4.257, 4.004, 6.332], [9.429, 8.202, 14.679], [7.795, 3.496, 10.238], [5.164, 0.294, 11.531], [4.762, 9.67, 10.426], [0.467, 5.274, 8.73], [3.082, 3.042, 19.17], [8.605, 6.214, 10.59], [1.014, 5.202, 17.707], [6.55, 6.152, 6.215], [5.914, 9.992, 23.81], [8.38, 8.573, 22.467], [3.364, 10.116, 23.923], [2.326, 2.342, 17.901], [7.856, 5.876, 14.339], [10.871, 1.386, 21.772], [1.446, 7.01, 17.188], [10.887, 10.144, 23.966], [10.216, 1.569, 23.613], [8.515, 0.468, 15.703], [7.672, 8.993, 18.148], [7.529, 2.606, 19.917], [9.983, 4.907, 23.48], [10.237, 1.573, 18.334], [3.4, 6.175, 16.728], [9.97, 7.786, 17.896], [4.925, 2.993, 16.602], [0.656, 8.366, 21.926], [3.475, 6.774, 23.851], [8.404, 4.721, 22.296], [6.052, 1.207, 19.58], [0.979, 3.232, 23.76], [8.848, 6.599, 23.941], [7.135, 10.178, 22.24], [8.698, 4.64, 17.853], [4.988, 7.524, 18.636], [5.782, 5.329, 21.657], [0.847, 8.741, 13.719], [5.943, 1.517, 22.004], [3.531, 8.753, 19.797], [4.619, 8.456, 23.361], [2.309, 3.228, 22.234], [9.02, 9.153, 16.446], [3.132, 8.483, 21.947], [2.02, 10.179, 22.317], [5.522, 5.41, 15.297], [4.671, 1.269, 23.614], [9.438, 1.465, 20.138], [3.03, 6.816, 20.275], [10.041, 8.248, 23.518], [0.788, 6.659, 23.822], [5.226, 9.88, 19.538], [3.209, 5.021, 22.006], [7.769, 10.584, 20.352], [6.196, 1.96, 24.622], [4.725, 5.868, 19.979], [5.828, 8.397, 21.708], [9.066, 3.179, 24.322], [7.345, 6.548, 22.423], [10.399, 3.612, 17.835], [8.454, 1.089, 22.892], [0.716, 5.062, 21.947], [4.738, 5.156, 23.515], [5.632, 9.22, 17.489], [6.298, 0.748, 17.609], [4.652, 8.858, 15.555], [7.346, 3.45, 14.79], [3.895, 3.233, 23.684], [2.32, 10.254, 20.291], [2.147, 8.416, 18.371], [2.143, 1.639, 15.188], [5.967, 6.985, 23.797], [3.149, 1.365, 22.092], [2.102, 6.683, 22.252], [8.102, 4.6, 19.677], [6.169, 5.06, 18.722], [6.427, 4.512, 24.302], [3.649, 4.553, 18.825], [8.93, 8.421, 19.506], [4.434, 2.281, 19.567], [4.905, 4.886, 17.128], [7.256, 3.026, 23.382], [6.095, 4.607, 12.74], [3.732, 7.006, 14.825], [1.978, 3.136, 20.283], [1.008, 4.813, 14.11], [3.402, 5.427, 13.278], [7.071, 8.576, 15.84], [10.013, 3.102, 15.918], [9.807, 3.541, 19.904], [9.499, 4.451, 14.369], [0.415, 9.939, 16.435], [4.924, 6.071, 11.945], [6.783, 1.629, 15.717], [5.427, 10.06, 12.95], [1.355, 10.51, 18.334], [1.607, 7.494, 15.251], [3.919, 1.314, 11.688], [3.558, 1.52, 16.434], [7.43, 7.804, 14.057], [10.641, 1.158, 15.18], [10.147, 9.975, 19.71], [3.626, 3.659, 10.451]]}, "run_times": ["melt and quench of 2 cells with the learned potential PET-MAD, 64 runs (165 atoms): 3,863 to 7,156 s each on 4 vCPUs (AMD EPYC).", "r²SCAN relaxation, 128 runs (165 atoms): 141 to 1,082 s each on 16 vCPUs (AMD EPYC, Intel Xeon).", "HSE06 single point, 4 runs (165 atoms): 471 to 678 s each on 16 vCPUs (AMD EPYC)."]}